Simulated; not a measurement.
{"formula": "Bi3SbS6", "space_group": "Cmc2_1", "property": "spin–orbit splittings at the band edges", "method": {"name": "r²SCAN with spin–orbit coupling", "program": "dft", "known_error": "In our tests on 11 semiconductors with no atom heavier than tellurium, r²SCAN's split-off energies were typically 5% under the measured ones (in Carrier and Wei, arXiv:cond-mat/0403409), while its gaps are usually too narrow, and its spin splittings have had only one test against measurement (Sakano et al., arXiv:1205.3005)."}, "notes": ["The bands, and so the gap, were made self-consistent with spin–orbit coupling, with no atom moved.", "Coordinates of k are in the reciprocal axes of the conventional cell.", "The remaining notes are on the crystal's structure and ground state.", "Without spin–orbit coupling, the gap in r²SCAN+rVV10 of a compound of Pb, Bi or Po can be far wider than the real one, as it is in PbTe and Bi₂Te₃.", "With spin–orbit coupling a gap in r²SCAN+rVV10 is usually too narrow, so it needn't be nearer the real one than the gap without."], "values": {"r²SCAN_gap_without_the_coupling_eV": 1.34, "r²SCAN_gap_with_the_coupling_eV": 0.88, "valence_top_at": "near k = (0.46, 0.54, 0)", "conduction_bottom_at": "near k = (0, 0.08, 0)", "valence_spin_splitting_meV": 11, "valence_spin_splitting_coefficient_α_eV_Å": 0.22, "conduction_spin_splitting_meV": 54, "conduction_spin_splitting_coefficient_α_eV_Å": 0.74}, "structure": {"cell": {"a": 10.913, "b": 13.848, "c": 6.943}, "sites": [["Bi", "4a", 0, 0.1066, 0], ["Bi", "8b", 0.1926, 0.39, 0.0268], ["Sb", "4a", 0, 0.3297, 0.5851], ["S", "4a", 0, 0.2652, 0.2098], ["S", "4a", 0, 0.476, 0.8389], ["S", "8b", 0.1613, 0.2376, 0.7574], ["S", "8b", 0.1724, 0.0297, 0.2379]], "relaxed_in": "r²SCAN+rVV10", "starting_structure": "a calculated one from the Alexandria database"}, "ground_state": {"method": "r²SCAN+rVV10", "program": "dft", "energy_above_hull_meV_per_atom": 92, "magnetic_order": "none"}, "notes_on_the_results": {"notes": ["Without the coupling, neither edge is a threefold level that lies clear of the other bands, so no split-off energy is given.", "Spins at the valence edge: the band's two branches lie 11 meV apart. The edge lies 0.031 Å⁻¹ from the zone-boundary point k = (0.5, 0.5, 0), where time reversal makes them meet, and 1.4 meV higher than the band there. Near that point they part by 2αk, with a linear coefficient α of 0.22 eV Å roughly along [1 −3 0], 0.11 roughly along [1 0 0], and 0.05 at right angles to both. The spins mix Rashba's pattern with Dresselhaus's. Their component along any one axis makes up at most 78% of their squared length, with each direction of k weighted by its splitting squared. Rashba's pattern makes up 79% of the spins' squared length, with the same weights.", "Spins at the conduction edge: the band's two branches lie 54 meV apart. The edge lies 0.038 Å⁻¹ from Γ, where time reversal makes them meet, and 14 meV lower than the band there. Near Γ they part by 2αk, with a linear coefficient α of 0.74 eV Å along [0 1 0], 0.33 along [1 0 0], and next to nothing at right angles to both. The spins keep mostly to one axis, along [1 0 0]. Their component along it makes up 97% of their squared length, with each direction of k weighted by its splitting squared. But the spin–orbit field that splits the branches keeps less to one axis than the spins do, since they follow it more fully along some axes than along others. The field's share, which is the largest α² over the sum of α² along α's three principal axes, is 84%, and counts as the overall share. Rashba's pattern makes up 32% of the spins' squared length, with the same weights.", "The remaining notes are on the crystal's structure and ground state.", "Another structure of this formula, one from Alexandria in space group P2_1/m, lies 60 meV per atom below the crystal."]}, "run_times": {"this_property": ["r²SCAN single point (20 atoms, 24 k-points): 21 s on 4 vCPUs (AMD EPYC).", "r²SCAN single point (20 atoms, 90 k-points): 15 s on 16 vCPUs (AMD EPYC).", "r²SCAN single point with band energies, 3 runs (20 atoms, 24 k-points): from 20 s (bands at 39 k-points) to 21 s (bands at 26 k-points) on 16 vCPUs (AMD EPYC), summing to 62 s.", "r²SCAN+SOC single point with band energies (20 atoms, 24 k-points, with a search for the band edges over many further k-points): 2.1 min on 16 vCPUs (AMD EPYC).", "Together these used 56 vCPU-minutes."]}}